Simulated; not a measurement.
{"formula": "Rb3AgPd2F9", "space_group": "P-3m1", "property": "orbital make-up of the electronic states", "method": {"name": "r²SCAN, with Löwdin's projections of the states", "program": "our DFT code", "known_error": "In our tests on 61 crystals, our DFT code and VASP agreed within 0.05 eV on a centre and 1 point on a share nine times in ten, but another choice of orbitals often changes a share by 10 to 60% of itself, and typically moves a centre by 0.1 eV, or by 0.3 for an early metal's d and 0.7 for a metal's p."}, "notes": ["Our DFT code projects the states on free atoms' orbitals, made orthogonal by Löwdin's method, and our own script averages over energy, so counts and shares are approximate.", "A shell's centre is the mean energy of the middle 80% of its filled states, over all its element's atoms, and its marks are the means around their 10% and 90% points. Its count includes its share of the bonds, so a formally empty shell has one too.", "What a shell has below the lowest energy that is counted, as in the 2s bands of N, O and F, is left out, so its count can be short.", "Energies are from the Fermi level, and states are counted down to −12 eV, or −17 for Rb 4p. A shell may have gaps between its marks, so its centre is a mean and needn't be a level. Weight in a distant band can pull a mark far out, and the centre too.", "Densities of states are of both spins, and are converged to about 5%, except beside narrow peaks and in dips. Those at the Fermi level are averaged over about 0.1 eV, so beside a steep edge they take in its tail.", "The empty d shell of Rb isn't projected on, though those of Ca, Sr and Ba are. So the other atoms' figures take in part of that weight, and can read up to about a fifth higher than they would beside one of those three.", "The rest of the states lies in shells that aren't named, such as most elements' outer s, or in no orbital, as between the atoms. Most metals' empty p shells aren't projected on, so their neighbours' counts and shares take in part of that weight.", "These states are calculated without spin–orbit coupling, which would split Rb 4p.", "The remaining notes are on the crystal's structure and ground state.", "Without a U, r²SCAN can turn an insulating oxide or halide with moments into a metal.", "r²SCAN can give a metal moments that are too large, or that the real one lacks, and can choose the wrong order."], "values": {"filled_shells": {"Rb 4p": {"electrons_per_atom": 6.0, "centre_eV": -9.81, "lower_mark_eV": -9.9, "upper_mark_eV": -9.7}, "Ag 4d": {"electrons_per_atom": 9.6, "centre_eV": -2.59, "lower_mark_eV": -5.3, "upper_mark_eV": -1.4}, "Pd 4d": {"electrons_per_atom": 8.3, "centre_eV": -2.55, "lower_mark_eV": -6.0, "upper_mark_eV": -1.1}, "F 2p": {"electrons_per_atom": 5.7, "centre_eV": -4.43, "lower_mark_eV": -6.1, "upper_mark_eV": -2.4}}, "states_at_the_fermi_level_per_eV_per_atom": 0.21, "mean_states_per_eV_per_atom_in_ranges_from_the_fermi_level": {"−1.5 to 0 eV": 0.46, "−0.3 to 0 eV": 0.11, "0 to 0.3 eV": 0.22, "0 to 1.5 eV": 0.12}, "shares_at_the_fermi_level_percent": {"F 2p": 37, "Pd 4d": 31, "Ag 4d": 29, "the rest": 3}, "states_at_the_fermi_level_per_eV_per_atom_of_its_element": {"Ag 4d": 0.92, "Pd 4d": 0.5, "F 2p": 0.13}}, "structure": {"cell": {"a": 6.105, "c": 7.491}, "sites": [["Rb", "1a", 0, 0, 0], ["Rb", "2d", "1/3", "2/3", 0.338], ["Ag", "1b", 0, 0, 0.5], ["Pd", "2d", "1/3", "2/3", 0.8382], ["F", "3e", 0.5, 0, 0], ["F", "6i", 0.1717, 0.8283, 0.6756]], "relaxed_in": "r²SCAN", "starting_structure": "a calculated one from the Alexandria database"}, "ground_state": {"method": "r²SCAN", "program": "our DFT code", "energy_above_hull_meV_per_atom": 13, "magnetic_order": "antiferromagnetic"}, "notes_on_the_results": {"notes": ["Within 1.5 eV of the Fermi level the density of states, per eV and atom and averaged over about 0.1 eV, is highest (1.99) at −1.35 eV. It stays above half of that from −1.48 to −1.23 eV. Unaveraged, it is under 0.002, as in a gap or a very light band, from about +0.16 to +1.01 eV.", "The remaining notes are on the crystal's structure and ground state.", "The ground state's Fermi level lies about 0.2 eV below a gap of about 0.9 eV, with 2 holes between them for every 30 atoms."]}, "run_times": {"this_property": ["Our DFT code, r²SCAN single point with density of states (30 atoms, 147 k-points, 845-point k-mesh for the density of states, spin-polarised): 2.3 min on 16 vCPUs (Intel Xeon)."]}}